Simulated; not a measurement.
{"step": "Co(Me-amd)* + O* → Co(CH3NC(CH3)NCH2)* + OH*", "abbreviations": {"Me-amd": "N,N'-dimethylacetamidinate, C4H9N2"}, "face": "Co(0001)", "about": "Part of a network of reactions for the thermal atomic layer deposition of Co on itself. The slab was cut from the crystal at rev-vdW-DF2's lattice (a = 2.478, c = 4.003 Å), and is 6.0 Å thick, with its lowest 50% of atoms held. It's a magnet in rev-vdW-DF2, with up to 1.7 μB on an atom, and the learned potentials that proposed its structures take no spin. In rev-vdW-DF2's tests of this slab with Cl, CO and an adatom, a finer k-mesh than the energies' moved an energy of adsorption by up to 0.02 eV (1.2%), a wider cell (where the site was the same) by 0.01 eV (0.7%), and more held layers by 0.02 eV (0.9%), where the percentages are of those energies' mean size. r²SCAN+rVV10 makes the clean slab a stronger magnet than rev-vdW-DF2 does (1.80 μB an atom against 1.67), and can stand apart on it: counted from CH₄ and H₂, it puts a C atom 0.67 eV higher, against at most 0.13 on the pure metals without spin.", "method": "Plane-wave PAW DFT in our DFT code. rev-vdW-DF2 made the structures and vibrations, from starts that learned potentials proposed, and r²SCAN+rVV10, optB88-vdW and RPBE are single points on those structures. optB88-vdW is close kin to rev-vdW-DF2, so their agreement shows little, and RPBE has no dispersion, so it binds large fragments too weakly. A star marks what is adsorbed. Each fragment is alone in its cell on a clean face, where a film that grows is crowded and rough. Energies are electronic, with no zero-point energy unless they say so. The slab is Co64, with its lowest 32 atoms held, in a cell of 0.85 nm² by 22.5 Å, with a dipole correction. Its k-mesh is 2×2 shifted for structures and 3×3 shifted for energies, which are extrapolated from a Gaussian smearing of 0.2 eV. Each energy had a search for lower electronic states. rev-vdW-DF2's also tested for a magnet, and the other methods have spin only where it found one. Wavenumbers are with the slab held still, so by the reduced mass the stretch of a bond to one of its atoms is too low, by up to about half where that atom is much the lighter. Reactants and products are each at their lowest found, and apart, from runs that aren't among those timed here. Atoms count as bonded within 1.22 times the sum of their covalent radii plus 0.1 Å, and hollows of different stacking aren't told apart.", "search": "The learned potential PET-MAD began 18 scans and 40 guesses with the bonds half made, and refined the lowest, which it also tried at 24 other places. Another learned potential climbed from 32 copies of the lowest tops. DFT tried 4 of the lowest paths, and a lower one may exist. Moves between sites and conformers are taken to be faster than the step. One calculator jumped between all these structures, which is the likely cause of any warning on its trajectory's energy.", "known_errors": ["Against 15 barriers of small molecules on Ru, Rh, Ir and NiAl, derived from measurements (three are those of functionals that match molecular beams, one of them RPBE), the mean absolute error was 0.41 eV (46% of the mean size) in rev-vdW-DF2, 0.50 (55%) in r²SCAN+rVV10, 0.35 (39%) in optB88-vdW and 0.16 (18%) in RPBE. On average rev-vdW-DF2 put the 7 from the gas 0.56 eV (77%) too low, the 5 splittings on the surface 0.29 eV (31%) too low and the 3 recombinations 0.28 eV (22%) too high. In rev-vdW-DF2, 29 differences between them of over 0.2 eV (0.87 on average) were 58% off, and 86% had the right sign. So rev-vdW-DF2 missed our pass mark (0.2 eV and 25%, with differences under 50% off and 85% right in sign). RPBE met it. Trends between faces are barely tested. No measured case had a halogen, a precursor or a large ligand, or was on Mo or a silicide.", "In all 26 whole reactions that were checked against tabulated enthalpies (of metal halides, carbonyls and RuO₄), all four methods put the way from the gaseous precursor to the film too far uphill, by a mean 1.6 to 1.9 eV a molecule (47% to 57% of the mean size). Their spread doesn't show this error, and how it's shared among the steps is unknown.", "A random 162 steps were searched again on PET-MAD alone, about three times as hard and from another seed. In rev-vdW-DF2 its top was over 0.1 eV lower (about 14% of a typical barrier) in 24, and that much higher in 11. Only 10 of the lower ones were converged saddles that lead to the products, and those were at most 0.5 eV lower.", "As a test of the program alone, VASP made r²SCAN+rVV10 single points on the same structures for 1099 steps of smaller fragments without spin. Its barriers differed from our DFT code's by a mean 0.004 eV (0.6% of their mean size), and by at most 0.03."], "outcome": "The top is a saddle that was converged on DFT's forces, with a negative curvature along its mode. DFT relaxations from its two sides gave the structures before and after it. Those could stop at 0.05 eV/Å, so either may be a shelf and no true minimum.", "top_above_the_reactants_eV": {"rev-vdW-DF2": 1.31, "r²SCAN+rVV10": 1.4, "optB88-vdW": 1.38, "RPBE": 1.62, "range": "0.31 eV, 22% of their mean size (0.09 eV without RPBE)"}, "reaction_energy_eV": {"rev-vdW-DF2": -0.02, "r²SCAN+rVV10": -0.27, "optB88-vdW": 0.08, "RPBE": -0.17, "range": "0.35 eV, 259% of their mean size (0.35 eV without RPBE)", "signs": "differ"}, "rates": {"about": "By transition-state theory, at kT/h over the highest in free energy of the top and the two sides, with no tunnelling, diffusion or count of equivalent paths. Where two fragments meet, a constant is per site, and is to be multiplied by both coverages. The adsorbate's atoms vibrate harmonically on a rigid slab, with imaginary modes and those under 50 cm⁻¹ raised to that, which understates the entropy of what is loosely bound.", "°C": [200, 300, 400], "forward": {"rev-vdW-DF2_zero_point_change_to_the_top_eV": -0.21, "rev-vdW-DF2_prefactor_over_the_top_at_300_°C_per_s": "1.9e+12", "log10_rate_constant_per_s": {"rev-vdW-DF2": [0.5, 2.6, 4.1], "r²SCAN+rVV10": [-0.4, 1.9, 3.5], "optB88-vdW": [-0.2, 2.0, 3.6], "RPBE": [-2.7, -0.1, 1.8], "range": [3.2, 2.7, 2.3], "range_without_RPBE": [0.9, 0.7, 0.6]}}, "backward": {"rev-vdW-DF2_zero_point_change_to_the_top_eV": -0.1, "rev-vdW-DF2_prefactor_over_the_top_at_300_°C_per_s": "3.5e+11", "log10_rate_constant_per_s": {"rev-vdW-DF2": [-1.5, 0.7, 2.3], "r²SCAN+rVV10": [-5.0, -2.2, -0.1], "optB88-vdW": [-1.2, 1.0, 2.6], "RPBE": [-6.4, -3.3, -1.1], "range": [5.2, 4.3, 3.7], "range_without_RPBE": [3.8, 3.2, 2.7]}}}, "in_rev-vdW-DF2": {"apart": {"Co(Me-amd)*": "Co to 3 Co; N to 1 Co (×2)", "O*": "O to 3 Co", "Co(CH3NC(CH3)NCH2)*": "Co to 3 Co; C to 2 Co; N to 1 Co", "OH*": "O to 3 Co"}, "along_the_path": {"before": {"eV_against_the_top_on_the_structures_mesh": -1.1, "parting_C13–H16_Å": 1.1, "forming_H16–O17_Å": 2.83, "bonded": "Co to 4 Co; N to 2 Co; O to 3 Co"}, "top": {"eV_against_the_top_on_the_structures_mesh": 0.0, "parting_C13–H16_Å": 1.48, "forming_H16–O17_Å": 1.15, "bonded": "Co to 4 Co; N to 2 Co; C to 1 Co; O to 3 Co"}, "after": {"eV_against_the_top_on_the_structures_mesh": -0.26, "parting_C13–H16_Å": 2.61, "forming_H16–O17_Å": 0.97, "bonded": "Co to 4 Co; N to 2 Co; C to 1 Co; O to 3 Co"}}, "at_the_top": {"bonds_to_the_slab_Å": {"Co1–Co(s)": [2.19, 2.25, 2.52, 2.77], "N6–Co(s)": [1.96, 2.02], "C7–Co(s)": [2.13], "O17–Co(s)": [1.93, 1.94, 2.03]}, "own_bonds_Å": {"C2–N6": 1.48, "N6–C7": 1.46, "C7–C8": 1.52, "Co1–N12": 1.95, "C7–N12": 1.4, "N12–C13": 1.37, "H16–O17": 1.15}, "bader_charge_e": -1.16, "bader_charges_e": {"Co1": 0.29, "C2": 0.3, "N6": -1.01, "C7": 0.57, "C8": 0.01, "N12": -1.09, "C13": 0.27, "O17": -1.05}, "work_function_eV": {"clean": 5.21, "with_it": 3.99}, "d_band_centre_of_the_bonded_atoms_when_clean_eV": -1.39, "moment_of_the_cell_μB": {"clean": 106.89, "with_it": 108.07}, "largest_move_of_a_slab_atom_Å": 0.16, "wavenumbers_cm-1": "1202i 76 107 116 136 172 183 206 215 244 249 268 286 289 294 344 373 412 497 520 548 585 615 740 877 963 977 992 1062 1080 1107 1113 1137 1187 1239 1325 1342 1377 1401 1417 1418 1429 1451 2884 2887 2954 2968 2974 2978 3008 3068", "structure_Å": "Co1 0.00 0.00 1.70; C2 3.15 1.88 2.80; H3 4.05 1.71 3.39; H4 3.18 2.92 2.42; H5 2.26 1.78 3.44; N6 3.06 0.93 1.66; C7 2.90 -0.45 2.10; C8 4.03 -1.01 2.95; H9 4.99 -0.57 2.64; H10 4.12 -2.10 2.85; H11 3.86 -0.78 4.03; N12 1.60 -0.78 2.50; C13 1.33 -1.89 3.25; H14 2.14 -2.34 3.84; H15 0.34 -1.88 3.73; H16 1.01 -2.98 2.29; O17 0.75 -3.64 1.39; Co(s) -0.56 1.34 -0.02; Co(s) 0.75 -0.92 -0.14; Co(s) 1.89 1.29 0.13; Co(s) -1.75 -0.85 0.09; Co(s) 4.35 1.22 0.14; Co(s) 3.17 -0.94 0.05; Co(s) 1.96 -3.07 0.00; Co(s) 0.70 -5.21 0.09; Co(s) -0.57 -3.02 0.10"}}, "run_times": ["a search for a fragment's poses with the learned potential PET-MAD (80 atoms): 812 s on 16 vCPUs (Intel Xeon).", "a search for a step's saddles with the learned potential PET-MAD (81 atoms): 2,565 s on 16 vCPUs (AMD EPYC).", "rev-vdW-DF2 search for a saddle and its ends in our DFT code, with the learned potential PET-MAD choosing the steps, 2 runs (81 atoms): 1,444 to 1,935 s each on 16 vCPUs (AMD EPYC, Intel Xeon).", "rev-vdW-DF2 relaxation of a slab in our DFT code (64 atoms): 82 s on 16 vCPUs (Intel Xeon).", "rev-vdW-DF2 single point on a slab in our DFT code, with a search for lower electronic states, 3 runs (64 to 81 atoms): 138 to 294 s each on 16 vCPUs (AMD EPYC, Intel Xeon).", "r²SCAN+rVV10 single point on a slab in our DFT code, with a search for lower electronic states, 2 runs (64 to 81 atoms): 241 to 664 s each on 16 vCPUs (AMD EPYC).", "optB88-vdW single point on a slab in our DFT code, with a search for lower electronic states, 2 runs (64 to 81 atoms): 277 to 357 s each on 16 vCPUs (Intel Xeon).", "RPBE single point on a slab in our DFT code, with a search for lower electronic states, 2 runs (64 to 81 atoms): 124 to 153 s each on 16 vCPUs (AMD EPYC).", "searches for saddles and their ends with a learned potential, and not DFT (81 atoms): 31 s on one shared H100.", "rev-vdW-DF2 force constants of an adsorbate by finite differences in our DFT code, 3 runs (81 atoms): 751 to 1,023 s each on 16 vCPUs (AMD EPYC, Intel Xeon)."]}